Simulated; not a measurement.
{"formula": "Ba2ZrS4", "space_group": "I4/mmm", "property": "lattice thermal conductivity", "of": {"temperature_K": 300}, "method": {"name": "harmonic phonons by finite displacements in r²SCAN+rVV10", "program": "Our DFT code for the forces and phonopy 4.13 for the interpolation, with our own scripts for the force constants and sums", "known_error": "In our tests of r²SCAN, 11 of 136 crystals with a measured structure had an imaginary mode, and in 7 crystals whose lowest mode was at 20i to 73i cm⁻¹, VASP's lay within 9 cm⁻¹ of it."}, "notes": ["Wavevectors q are in the reciprocal axes of the conventional cell."], "caution": "The crystal's structure or ground state is in some doubt; see the notes after the results.", "values": {"conductivity_W_per_m_K": null}, "structure": {"cell": {"a": 4.959, "c": 15.761}, "sites": [["Ba", "4e", 0, 0, 0.3582], ["Zr", "2a", 0, 0, 0], ["S", "4c", 0, 0.5, 0], ["S", "4e", 0, 0, 0.1636]], "relaxed_in": "r²SCAN+rVV10", "starting_structure": "a calculated one from the Materials Project"}, "ground_state": {"method": "r²SCAN+rVV10", "program": "our DFT code", "energy_above_hull_meV_per_atom": 0, "magnetic_order": "none"}, "notes_on_the_results": {"notes": ["No conductivity was calculated, since the Boltzmann equation needs every phonon to be real.", "There are imaginary modes at 1 of the 4 wavevectors that were calculated. The lowest calculated mode is 28i cm⁻¹ at q = (1/2, 1/2, 0). It has 69% of its kinetic energy on S and 31% on Ba. S moves furthest. So the crystal would distort at 0 K, unless zero-point motion prevents it. Heat can make such a structure stable, which harmonic phonons can't show.", "The remaining notes are on the crystal's structure and ground state.", "At its size, the gap in r²SCAN+rVV10 is typically 20 to 40% too narrow, by our tests, and can be under half the real one."]}, "run_times": {"this_property": ["Our DFT code, r²SCAN+rVV10 single point (7 atoms, 288 k-points): 16 s on 4 vCPUs (AMD EPYC).", "Our DFT code, r²SCAN+rVV10 single point, 24 runs: from 12 s (7 atoms, 288 k-points) to 21 s (14 atoms, 144 k-points) on 16 vCPUs (AMD EPYC), summing to 7.2 min.", "Our DFT code, r²SCAN DFPT permittivity and Born charges with their ground state (7 atoms, 147 k-points, 1,176-point k-mesh for the density and further k-points of its own for the field's response): 36 s on 16 vCPUs (AMD EPYC).", "phonopy, phonon spectrum and thermal properties from given force constants (7 atoms): 2 s on 4 vCPUs (AMD EPYC).", "phonopy, phonon density of states from given force constants (7 atoms): 2 s on 4 vCPUs (AMD EPYC).", "Together these used 2.1 vCPU-hours."]}}